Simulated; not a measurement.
{"formula": "Ag3AmS3", "space_group": "R-3", "property": "electric field gradients and quadrupole couplings", "method": {"name": "r²SCAN", "program": "dft", "known_error": "In our tests on 74 crystals, none a known magnet or with a U, 83 quadrupole couplings lay typically 10% from the measured ones, but small ones can be far off, and in four salts with nearly degenerate d orbitals Fe's Mössbauer splittings were mostly 1.6 to 3 times too large."}, "notes": ["The gradients are for atoms at rest. Vzz is the tensor's principal value of largest size. A coupling is the size of eQVzz/h, for the isotope's tabulated quadrupole moment Q (Stone, IAEA, INDC(NDS)-0833, 2021).", "Spin–orbit coupling is left out, which can move the gradients at and beside Am. In our tests it moved some heavy elements' by next to nothing, and Bi's in Bi₂Se₃ by over half.", "The gradients are those of the magnetic state, whose order, uneven filling of the orbitals or slight distortion can give a site a gradient or an asymmetry that the structure's symmetry forbids. Where it makes a site's atoms differ, the largest is given. An NQR line leaves out the hyperfine field of that order, which would split it.", "The remaining notes are on the crystal's structure and ground state.", "Nearly all the compounds of Am from which the hull is built are copies of like elements' compounds, so a missing competing phase is likelier than usual.", "A partly filled 5f shell has several states in r²SCAN, and a calculation can end in one that is up to 0.1 eV per atom above the lowest, with another gap and another ranking of the magnetic orders. In our tests against measurement, r²SCAN bound trivalent americium too weakly, by about 0.8 eV for each Am atom, and tetravalent by 0.4. So it can make americium divalent where it really isn't.", "The ground state's moments on americium are the spins alone, without the orbital moments that spin–orbit coupling brings. In trivalent americium, the usual kind, the orbital moment cancels the spin, so americium may really have no moment.", "r²SCAN puts the filled 5f levels of americium too high and the empty ones too low, which can close a gap, and then makes its magnetic order unreliable.", "r²SCAN can give a metal moments that are too large, or that the real one lacks, and can choose the wrong order."], "caution": "Some of these results are doubtful; see the notes after them.", "structure": {"cell": {"a": 7.249, "c": 20.314}, "sites": [["Ag", "18f", 0.0029, 0.3187, 0.1231], ["Am", "6c", 0, 0, 0.3338], ["S", "18f", 0.002, 0.3522, 0.9231]], "relaxed_in": "r²SCAN", "starting_structure": "a guess, made by putting other elements into another crystal's structure, with its cell estimated from like compounds, by learned potentials and a fit to DFT's volumes"}, "values": {"sites": {"Ag": {"Vzz_1e21_V_per_m2": 1.8, "asymmetry": 0.43}, "Am": {"Vzz_1e21_V_per_m2": null}, "S": {"Vzz_1e21_V_per_m2": 1.82, "asymmetry": 0.49, "Vzz_axis": "at 70° to its shortest bond (to Ag)", "isotope": "33S", "quadrupole_coupling_size_MHz": 3.06, "highest_NQR_line_MHz": 1.59}}}, "ground_state": {"method": "r²SCAN", "program": "dft", "energy_above_hull_meV_per_atom": 23, "magnetic_order": "ferromagnetic"}, "notes_on_the_results": {"notes": ["In 10²¹ V/m², Vzz comes out as +5.91 (asymmetry 0.00) at Am. That isn't given as a value, since the f shell may be partly filled, and this calculation can't be relied on for which of its orbitals are filled.", "By Löwdin's projections, S's p orbital along the axis of Vzz holds 1.58 electrons, and the two across it 1.61 each on average. These counts move charge from anions to cations, so they compare only between sites with like neighbours, and to about 0.03 electron. In our tests an imbalance of under 0.2 electron followed the gradient poorly.", "At Ag, a coarser mesh of k-points may change the gradient by up to a quarter, or by 0.04 × 10²¹ V/m² where it is small.", "The remaining notes are on the crystal's structure and ground state.", "Spin–orbit coupling takes the ground state's density of states at the Fermi level from 0.45 to 0.59 per eV per atom."]}, "run_times": {"this_property": ["r²SCAN single point with electric field gradients, 2 runs (14 atoms, spin-polarised): 98 s (324 k-points) and 3.1 min (9×9×9 k-mesh) on 16 vCPUs (Intel Xeon).", "r²SCAN single point (14 atoms, 392 k-points, spin-polarised): 92 s on 16 vCPUs (Intel Xeon).", "Together these used 1.7 vCPU-hours."]}}